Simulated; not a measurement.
{"formula": "Mg2SnVO6", "space_group": "P1", "property": "band gap", "method": {"name": "HSE06, without phonons or spin–orbit coupling, but for the values that name the coupling", "program": "dft", "known_error": "In our tests on seven magnetic oxides of Ti or V, HSE06's gap was 0.9 to 2.2 eV wider than the measured one."}, "notes": ["The least direct gap is taken within one spin.", "HSE06's band edges were sought on its k-mesh, at points where the ground state's bands lie at or near their edges, and where its own levels pointed to a narrower gap. So a place that symmetry doesn't fix is usually taken from those bands, and is only rough.", "Excitations within a partly filled d shell can absorb light far below this gap.", "That is with the moments along c, and is only an estimate, since a magnet's band edges may be other states in the two methods.", "Coordinates of k are in the reciprocal axes of the conventional cell.", "The remaining notes are on the crystal's structure and ground state.", "r²SCAN+U can choose the wrong magnetic order, or give one to a crystal that really has none.", "A U can give moments to a compound with one d electron that really has none, as it does the metal SrVO₃, and VO₂, whose ions really pair."], "structure": {"cell": {"a": 5.107, "b": 5.133, "c": 5.451, "alpha": 62.19, "beta": 62.4, "gamma": 60.71}, "sites": [["Mg", "1a", 0, 0, 0], ["Mg", "1a", 0.4945, 0.5075, 0.5037], ["Sn", "1a", 0.791, 0.7901, 0.6346], ["V", "1a", 0.2914, 0.2998, 0.1275], ["O", "1a", 0.088, 0.4002, 0.8375], ["O", "1a", 0.1776, 0.9257, 0.3249], ["O", "1a", 0.3938, 0.6885, 0.8293], ["O", "1a", 0.5479, 0.2015, 0.32], ["O", "1a", 0.6745, 0.0974, 0.8292], ["O", "1a", 0.9088, 0.5825, 0.3209]], "relaxed_in": "r²SCAN+U (U = 1 eV on V)", "starting_structure": "a calculated one from the Alexandria database"}, "values": {"band_gap_eV": 2.72, "gap_type": "indirect", "valence_top_at": "near k = (0.2, 0.33, 0.62)", "conduction_bottom_at": "zone-boundary point k = (0.5, 0, 0.5)", "least_direct_gap_eV": 2.89, "least_direct_gap_at": "zone-boundary point k = (0.5, 0, 0.5)", "band_gap_with_spin_orbit_eV": 2.72, "sizes_of_the_largest_moments_within_atomic_spheres_μB": {"V": 0.77}}, "ground_state": {"method": "r²SCAN+U", "program": "dft", "energy_above_hull_meV_per_atom": 52, "band_gap_eV": 1.15, "band_gap_with_spin_orbit_eV": 1.15, "magnetic_order": "ferromagnetic"}, "notes_on_the_results": {"notes": ["Both edges belong to the majority spin.", "Spin–orbit coupling doesn't change the gap in r²SCAN+U on this structure, and so is taken not to change HSE06's."]}, "run_times": {"this_property": ["HSE06 single point with band energies (10 atoms, 4×4×4 k-mesh, bands at 3 k-points, spin-polarised): 40 s on 16 vCPUs (AMD EPYC)."]}}